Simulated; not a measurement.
{"formula": "Gd2Ti3Ge4", "space_group": "Pnma", "property": "Bader charges", "method": {"name": "r²SCAN, with Bader's analysis of the density", "program": "our DFT code", "known_error": "In our tests on over 100 crystals, our DFT code's and VASP's mean charges of an element differed by 0.01 e in the median, and by about 0.3 e at most, in perchlorates, where our DFT code's match a calculation with all the electrons."}, "notes": ["Sites are numbered by element in the order of the structure's list, and are given only where an element's atoms differ by 0.05 e or more.", "A Bader charge is not an oxidation state: in a salt it's usually smaller, and in an alloy it also counts how the atoms share the space.", "Our own script averages the atoms' charges, and gives any maximum of the density on a bond between two like atoms of a non-metal or metalloid to those atoms.", "Electrons between the atoms, as in an electride, count as an atom's unless the density has a maximum there.", "The remaining notes are on the crystal's structure and ground state.", "r²SCAN can give a metal moments that are too large, or that the real one lacks, and can choose the wrong order."], "structure": {"cell": {"a": 7.04, "b": 13.524, "c": 7.205}, "sites": [["Gd", "8d", -0.0047, 0.0959, 0.1722], ["Ti", "4c", 0.3298, 0.25, 0.9891], ["Ti", "8d", 0.1589, 0.1262, 0.6693], ["Ge", "4c", 0.1885, 0.25, 0.3726], ["Ge", "4c", 0.4606, 0.25, 0.6339], ["Ge", "8d", 0.172, 0.5434, 0.4552]], "relaxed_in": "r²SCAN", "starting_structure": "a calculated one from the Open Quantum Materials Database"}, "values": {"mean_charges_e": {"Gd": 1.4, "Ti": 1.22, "Ge": -1.61}, "charges_of_unlike_sites_e": {"Ti1": 1.17, "Ti2": 1.24, "Ge1": -1.57, "Ge2": -1.62, "Ge3": -1.63}, "mean_basin_volumes_Å3": {"Gd": 17.8, "Ti": 12.0, "Ge": 25.0}}, "ground_state": {"method": "r²SCAN", "program": "our DFT code", "energy_above_hull_meV_per_atom": 0, "magnetic_order": "ferromagnetic"}, "run_times": {"this_property": ["Our DFT code, r²SCAN single point with Bader charges (36 atoms, 144 k-points, spin-polarised): 6.5 min on 16 vCPUs (Intel Xeon)."]}}